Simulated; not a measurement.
{"molecule": "Ga(OH)", "what": "The cross section and rate for the ionisation of hydroxogallium by electrons, with its polarisability, in the gas", "formula": "HGaO", "ligands": {"OH": "hydroxo"}, "about": "Each species is calculated as one molecule in vacuum, in its lowest form found. Molecules are chosen to fill series, and some have never been made.", "series": ["The ions of M(OH), in the gas", "The ions of GaX, in the gas", "The ions of GaHₙ(OH), in the gas", "The ions of GaMeₙ(OH), in the gas", "The ions of GaFₙ(OH), in the gas", "The ions of GaClₙ(OH), in the gas", "The ions of Ga(OH)ₙ, in the gas"], "method": {"structure": "The lowest form found of the neutral, a singlet, from starts that the learned potential OrbMol-v2 proposed. It was relaxed in ωB97X-D3(BJ), in PySCF.", "cross_section": "The binary-encounter-Bethe (BEB) model of Kim and Rudd (Phys. Rev. A 50, 3954), a formula with no fitted constant, on the binding and kinetic energies of Hartree–Fock orbitals from PySCF 2.15.1. Those are in def2-TZVP. The level with the largest share (95%) of the orbital that ωB97X-D3(BJ)'s ion lacks is moved to ωB97M-V's vertical ionisation energy, as is any that lies above that, and the others keep Hartree–Fock's energies, which are often too deep. The rates depend strongly on those levels, so they're rougher than the peak. It's the total over all the ions that a collision gives, but leaves out excitation followed by autoionisation. Orbitals of like energies are listed together. Atoms beyond Ne have that basis uncontracted, and SBKJC core potentials, after Huo and Kim (Chem. Phys. Lett. 319, 576). Ionisation from those cores is left out.", "on_G₀W₀'s_levels": "The same sum, on ωB97X-D3(BJ)'s orbitals in that basis, with their binding energies from PySCF's G₀W₀ (density-fitted, by analytic continuation), and with no level moved. Each estimates a band of the photoelectron spectrum, without spin–orbit coupling, though beyond about 20 eV a real band often breaks up into satellites. Levels that DFT puts deeper than 40 eV only keep DFT's energies, and are marked so. A level's make-up is Löwdin's, in the free atoms' orbitals.", "dipole_and_polarisability": "ωB97M-V without its VV10 term, in PySCF, with all electrons in x2c-TZVPPall and diffuse functions. The polarisability is the electronic part alone, from the dipole in small static fields."}, "checks_against_measurements": ["On 13 measured peak cross sections of main-group molecules (etchants, CO2 and halides of Si, Ga, Ge and Sn), BEB on Hartree–Fock's levels is off by a mean of 1.54 Å² (20.6%), and it misses the limits that were set beforehand (20% in values, 50% in their differences, and 85% of those with the right sign). Its mean signed error is -9.8%, and its largest is 3.71 Å². Its differences between related molecules are 38% off, and 10 of the 11 that are clearly not zero have the right sign. On those 13, BEB on G₀W₀'s levels is off by 22.7%, and misses the limits too. On 7 more (alcohols, oxides of nitrogen and C2H2), which are too few to judge, the two are off by 12.5% and 20.6%, or 16.1% and 19.5% with a rough value for SiMe4.", "The rates, and the cross sections away from the peak, aren't checked.", "On 240 measured photoelectron bands up to 20 eV, of 50 small closed-shell molecules with no metal (matched in order), G₀W₀ is off by a mean of 0.24 eV (1.6%) and at most 1.0 eV, which passes the limit of 3% that was set beforehand. On 58 measured first bands of closed shells, many with heavy atoms, G₀W₀ is off by a mean of 0.15 eV (1.3%) and at most 0.5 eV, which passes the limit of 3% that was set beforehand. Radicals' aren't checked.", "On 16 measured polarisabilities (of hydrides, halides, three metallocenes and OsO4), ωB97M-V is off by a mean of 0.31 Å³ (3.6%), which passes the limit of 6% that was set beforehand, as do its trends. It had no case like this one, so this counts as unchecked."], "vertical_ionisation_energy_eV": {"ωB97M-V": 9.7, "PBE0-D3(BJ)": 9.56, "r²SCAN-D4": 9.56, "B2GP-PLYP-D3(BJ)": 9.67, "CCSD(T)": 9.76}, "Hartree–Fock_orbitals_[binding_eV,kinetic_eV,electrons]": [[9.3, 26.8, 2, "moved to the ionisation energy"], [12.7, 58.0, 2], [13.7, 55.0, 2], [17.8, 52.8, 2], [31.5, 347.8, 10], [35.0, 93.0, 2], [122.7, 166.7, 6], [178.8, 88.7, 2], [558.3, 794.5, 2]], "BEB_cross_section_Å²": {"10 eV": 0.0465, "12 eV": 0.37, "15 eV": 0.983, "20 eV": 2.02, "30 eV": 3.38, "50 eV": 4.55, "70 eV": 4.88, "100 eV": 4.85, "200 eV": 4.1, "500 eV": 2.66, "1000 eV": 1.72}, "its_peak": {"eV": 81, "Å²": 4.91}, "BEB_rate_coefficient_for_Maxwellian_electrons_m³_per_s": {"kT = 2 eV": {"value": 1.8e-16, "with_the_methods'_highest_and_lowest_ionisation_energies": [1.7e-16, 1.9e-16]}, "kT = 3 eV": {"value": 1.3e-15, "with_the_methods'_highest_and_lowest_ionisation_energies": [1.3e-15, 1.4e-15]}, "kT = 5 eV": {"value": 7.6e-15, "with_the_methods'_highest_and_lowest_ionisation_energies": [7.4e-15, 7.8e-15]}, "kT = 10 eV": {"value": 3.6e-14, "with_the_methods'_highest_and_lowest_ionisation_energies": [3.5e-14, 3.6e-14]}}, "on_G₀W₀'s_levels": {"G₀W₀_levels_[binding_eV,kinetic_eV,electrons,make-up]": [[9.5, 36.8, 2, "55% Ga 4s, 27% O 2p"], [11.3, 59.1, 2, "92% O 2p"], [12.4, 52.3, 2, "70% O 2p"], [16.6, 55.5, 2, "65% O 2p"], [26.2, 351.3, 10, "99% Ga 3d"], [29.9, 80.9, 2, "72% O 2s"], [104.8, 165.6, 6, "100% Ga 3p", "DFT's"], [155.6, 87.9, 2, "100% Ga 3s", "DFT's"], [521.9, 793.9, 2, "100% O 1s", "DFT's"]], "BEB_cross_section_Å²": {"10 eV": 0.0616, "12 eV": 0.389, "15 eV": 1.13, "20 eV": 2.24, "30 eV": 3.7, "50 eV": 5.05, "70 eV": 5.43, "100 eV": 5.42, "200 eV": 4.63, "500 eV": 3.02, "1000 eV": 1.95}, "its_peak": {"eV": 82, "Å²": 5.47}, "BEB_rate_coefficient_for_Maxwellian_electrons_m³_per_s": {"kT = 2 eV": 2e-16, "kT = 3 eV": 1.4e-15, "kT = 5 eV": 8.4e-15, "kT = 10 eV": 3.9e-14}, "agreement": "Its first level, at 9.54 eV, is 2% below ωB97M-V's vertical ionisation energy. Its peak is 11% above that on Hartree–Fock's levels, and its rate at kT = 3 eV is 12% above theirs."}, "in_ωB97M-V": {"dipole_moment_D": 1.46, "mean_polarisability_Å³": 5.81}, "atoms_in_ωB97X-D3(BJ)_Å": "Ga 0.000 0.000 0.000; O -0.184 -1.623 -0.779; H 0.451 -2.341 -0.815", "run_times": ["ωB97X-D3(BJ) relaxations of a neutral species, with its vibrations, and its single points in four functionals and with spin–orbit coupling, and its ions at that structure, its Hartree–Fock orbitals and its dipole in small fields, in PySCF (3 atoms): 73 s on 4 vCPUs (AMD EPYC).", "ωB97X-D3(BJ) single points of a neutral and its cation, with the neutral's Hartree–Fock orbitals and G0W0 levels, in PySCF (3 atoms): 17 s on 4 vCPUs (AMD EPYC)."]}